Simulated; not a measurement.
{"what": "The least recoil energy that knocks SO₃ off a surface, as in sputtering and in the ion step of plasma atomic layer etching", "surface": "a monolayer of MoS₂, then modified (added O: 8 in the cell, or 5.7 per nm²)", "kick": "It's given to the group SO₃, led by its S, with ligands that it shared with its neighbours, along the outward normal. All its atoms get the same velocity, whereas a real collision usually hits one. Of a recoil of the S alone, only 40% would be the motion of the group as a whole, so its threshold could be quite different.", "series": "Other records change the material, its ending, the modifier, its coverage, the kicked atoms or the angle.", "method": "Born–Oppenheimer molecular dynamics in plane-wave PAW DFT, with r²SCAN in VASP, a cutoff of 400 eV and no dipole correction. It has Γ alone, Gaussian smearing of 0.08 eV, whose free energy it follows, and the PAW files Mo, O and S.", "search": "The kicked atoms are given one common velocity, and the rest start still, at 0 K. Velocity Verlet moves them on VASP's forces, with no thermostat and a time step that keeps each move under about 0.1 Å. As bonds stretch, the electrons are solved again from spin-polarised starts, and a lower state is taken. A trial near the threshold then goes back to about where that state became the lower. The energy that it still gains is added to the outward motion of the kicked atoms and their ligands. A trial ends once the leading atom has turned back, or has come clear, with whatever it carries, by 2.5 Å more than the covalent radii's sum and at least 4 Å, or by 0.8 Å less once it's over the whole slab and pulled by under 0.2 eV/Å. One that does neither in 1.6 ps or 700 steps, or that nears the slab's next image, counts as not leaving. One that is clear counts as leaving if it has energy to spare. That is its kinetic energy along the normal, less the binding that remains and the numerical drift of the total energy, of which a hot molecule, or one with atoms that weren't kicked, is charged only its rise's share. The binding comes from the slab and the fragment calculated apart, each neutral and as it stands. Kicks are tried until one that takes it off and one that doesn't lie within 6%. That assumes that a stronger kick never does less, which can fail where the atom runs into others or can take them with it. Where that seemed likely, a weaker kick was tried too.", "limits": "This is one site and one direction, and counts only the first flight. What leaves is taken to be neutral, and the electrons stay in their lowest state that was found. Their total spin is free to change, which a real flight may be too quick for, and would then cost more. There are no vibrations, which would spread the threshold, and no spin–orbit coupling, which would lower it for a heavy open-shell atom. It isn't the ion energy at which sputtering begins, since an ion passes on only part of its energy, and that has to be turned outwards.", "check_against_measurements": "Three thresholds in r²SCAN were checked against electron-beam damage. A threshold's largest part is the energy to free an atom, which was checked by 24 elements' cohesive energies, without zero-point or spin–orbit terms. In r²SCAN those are a mean of 0.36 eV (6%) off, and the differences between elements 0.51 eV (25%), of which 94% have the right sign. The three thresholds meet the marks that were set beforehand, and those differences miss theirs, of 20%. Neither check has a surface of this sort, so it's unchecked.", "slab": "Mo₁₆O₈S₃₂, over 140 Å². The sheet has the bulk crystal's lattice, and hangs free. The modified layer is the lowest, in r²SCAN+rVV10 in our DFT code, of those that learned potentials proposed after 15,687 trial structures. A plasma leaves a layer that is less ordered, and often thicker. Its lattice is r²SCAN+rVV10's, from our DFT code. Its free atoms were relaxed in r²SCAN in VASP, to a largest force of 0.02 eV/Å.", "threshold_in_r²SCAN": {"eV": 3.7, "between_eV": [3.69, 3.903], "found": "where the spare energy vanishes, by interpolation", "the_S_leaves_just_above_it_as": "SO₃", "ratio_to_the_frozen_removal_energy": 0.66}, "the_kicked_atoms": {"about": "In r²SCAN, before the kick. Bonds are judged by distance, up to 1.25 times the covalent radii's sum, but none is counted between a compound's cations, and only one for an H on a non-metal. Bader's charges scatter by about 0.1 e between like atoms.", "kicked_mass_Da": 80.1, "depth_of_the_S_under_the_highest_atom_Å": 1.18, "bonds_to_the_rest_Å": {"S–Mo": [2.77], "S–O": [1.56], "O–Mo": [2.03]}, "bonds_within_the_group_Å": {"S–O": [1.42, 1.43, 1.57]}, "Bader_charges_e": {"the_kicked_S": 3.91, "the_whole_group": 0.03, "mean_of_the_atoms_that_hold_it": {"Mo": 2.32, "O": -1.26}}, "the_slab's_gap_on_these_k_points_eV": 0.79}, "frozen_removal_energy": {"about": "The energy to take the kicked atoms far away with every atom frozen, theirs and the slab's, as single points on the r²SCAN structure. The slab and the free atoms are each neutral, and each the lowest that a few starting spins led to. The other methods start from r²SCAN's electronic states, and only rVV10 has long-range dispersion. Nothing relaxes, so it's more than a desorption energy.", "eV": {"r²SCAN": 5.63, "r²SCAN+rVV10": 5.84, "PBEsol": 5.43, "RPBE": 4.39, "HSE06": 5.92}, "the_methods": "agree that it costs energy", "spread_eV": 1.52, "spread_%_of_r²SCAN's": 27.0, "moments_in_r²SCAN_μB": {"free SO₃": 0, "the slab that is left": 0.0}}, "trials_in_r²SCAN": [{"kick_eV": 3.69, "outcome": "SO₃ comes clear, but would fall back", "after_fs": 236, "steps_calculated": 80, "highest_rise_of_the_group's_centre_Å": 2.76, "binding_that_remains_eV": 0.13, "spare_eV": -0.01, "drift_of_the_total_energy_%_of_the_kick": 5.5}, {"kick_eV": 3.903, "outcome": "SO₃ leaves", "after_fs": 196, "steps_calculated": 67, "highest_rise_of_the_group's_centre_Å": 2.95, "binding_that_remains_eV": 0.1, "spare_eV": 0.36, "drift_of_the_total_energy_%_of_the_kick": 5.1}, {"kick_eV": 4.912, "outcome": "SO₃ leaves", "after_fs": 148, "steps_calculated": 52, "highest_rise_of_the_group's_centre_Å": 3.06, "binding_that_remains_eV": 0.09, "spare_eV": 1.1, "gained_by_changes_of_spin_state_eV": 0.01, "drift_of_the_total_energy_%_of_the_kick": 3.4}, {"kick_eV": 8.186, "outcome": "SO₃ leaves", "after_fs": 90, "steps_calculated": 45, "highest_rise_of_the_group's_centre_Å": 3.19, "kinetic_energy_along_the_normal_eV": 4.7, "spare_eV": 4.41, "drift_of_the_total_energy_%_of_the_kick": 1.7}], "the_slowest_flight_that_left": {"about": "In r²SCAN, after the kick of 3.903 eV. The rise, the kinetic energy and the pull are along the normal, for the centre of mass of the kicked atoms with any ligands that hung on them, less any that have broken away. Their moment is that within the PAW spheres, which hold only part of it.", "columns": ["fs", "rise_Å", "kinetic_energy_eV", "the_cell's_potential_energy_eV", "pull_back_eV_per_Å", "moment_μB"], "rows": [[19.75, 0.54, 2.2, 1.02, 3.77, 0.0], [43.72, 1.0, 1.15, 1.48, 1.12, 0.0], [79.5, 1.51, 0.63, 1.76, 0.26, 0.0], [118.5, 2.0, 0.73, 2.27, 0.11, 0.0], [160.49, 2.53, 0.59, 2.38, 0.09, 0.0]], "hardest_pull_eV_per_Å": 4.07, "at_a_rise_of_Å": 0.4, "as_SO₃_comes_clear": {"angle_from_the_normal_deg": 42, "kinetic_energy_of_its_sideways_motion_eV": 0.45, "kinetic_energy_of_its_rotation_and_vibration_eV": 0.15, "kinetic_energy_of_the_slab_eV": 0.59, "largest_move_of_an_atom_of_the_slab_Å": 1.07}}, "tests_of_the_method": {"The frozen removal energy in r²SCAN on a shifted 2×2 mesh": {"eV": 5.63, "difference_eV": 0.0, "difference_%": -0.1}}, "structure": {"about": "In Å, with atoms counted from 0.", "cell": [[12.693, 0.0, 0.0], [-6.346, 10.992, 0.0], [0.0, 0.0, 21.5]], "symbols": ["S", "S", "S", "S", "S", "S", "S", "S", "S", "S", "S", "S", "S", "S", "S", "S", "Mo", "Mo", "Mo", "Mo", "Mo", "Mo", "Mo", "Mo", "Mo", "Mo", "Mo", "Mo", "Mo", "Mo", "Mo", "S", "S", "S", "S", "S", "S", "S", "S", "S", "S", "S", "S", "S", "S", "S", "S", "O", "O", "O", "O", "Mo", "O", "O", "O", "O"], "positions": [[1.569, 0.931, 2.002], [-0.064, 3.734, 2.026], [-1.612, 6.42, 2.156], [-3.192, 9.096, 2.041], [4.768, 0.917, 1.985], [3.201, 3.636, 1.938], [1.702, 6.357, 1.75], [-0.004, 9.203, 1.963], [7.96, 0.941, 2.006], [6.373, 3.655, 1.981], [4.821, 6.43, 1.946], [3.226, 9.196, 1.967], [11.113, 0.947, 2.025], [9.527, 3.666, 2.055], [7.934, 6.43, 2.05], [6.348, 9.176, 2.014], [0.001, 1.882, 3.569], [-1.659, 4.636, 3.628], [-3.195, 7.282, 3.641], [-4.764, 10.086, 3.564], [3.18, 1.842, 3.53], [1.661, 4.631, 3.448], [-1.618, 10.103, 3.552], [6.349, 1.831, 3.558], [4.771, 4.584, 3.511], [3.194, 7.276, 3.454], [1.606, 10.109, 3.545], [9.519, 1.83, 3.599], [7.908, 4.574, 3.581], [6.328, 7.339, 3.576], [4.772, 10.094, 3.572], [1.596, 0.954, 5.109], [0.057, 3.78, 5.081], [-2.43, 8.38, 8.417], [-3.184, 9.181, 5.111], [4.744, 0.927, 5.106], [3.163, 3.703, 5.056], [0.666, 7.713, 3.317], [-0.055, 9.128, 5.041], [7.927, 0.9, 5.134], [6.31, 3.663, 5.119], [4.703, 6.408, 5.085], [3.167, 9.099, 5.095], [11.13, 0.935, 5.146], [9.48, 3.652, 5.158], [7.87, 6.399, 5.157], [6.342, 9.178, 5.137], [-3.202, 8.214, 9.593], [-2.171, 9.707, 7.949], [-1.081, 7.588, 8.498], [1.747, 6.277, 4.52], [-1.311, 6.324, 6.93], [-1.829, 6.3, 4.938], [0.396, 6.352, 6.745], [-2.993, 7.509, 7.248], [-1.704, 4.785, 7.555]], "held_atoms": [], "kicked_atoms": [33, 47, 48, 49], "direction_of_the_kick": [0, 0, 1], "moves_of_over_0.2_Å_by_the_end_of_the_trial_at_3.903_eV": {"Mo 17": [-0.03, 0.07, 0.2], "S 33": [0.7, -1.73, 3.06], "O 47": [0.28, -2.28, 2.1], "O 48": [0.63, -1.79, 4.1], "O 49": [0.51, -1.52, 2.43], "Mo 51": [-0.47, 0.47, 0.21], "O 52": [-0.17, 0.12, 0.18], "O 53": [-0.48, 0.92, 0.24], "O 54": [0.4, 0.55, 0.74], "O 55": [-0.37, 0.39, 0.2]}}, "run_times": ["r²SCAN relaxation in VASP (56 atoms): 1,241 s on 16 vCPUs (Intel Xeon).", "single point in VASP (r²SCAN), 8 runs (52 to 56 atoms): 103 to 668 s each on 16 vCPUs (AMD EPYC, Intel Xeon).", "single points of a free atom or molecule in VASP, in several spin states (r²SCAN), 5 runs (4 atoms): 43 to 76 s each on 16 vCPUs (AMD EPYC).", "a leg of a r²SCAN trajectory in VASP, 7 runs (56 atoms): 693 to 4,599 s each on 16 vCPUs (AMD EPYC).", "single points in VASP (r²SCAN, r²SCAN+rVV10, PBEsol, RPBE), 2 runs (52 to 56 atoms): 132 to 263 s each on 16 vCPUs (AMD EPYC).", "single points of a free atom or molecule in VASP, in several spin states (r²SCAN, r²SCAN+rVV10, PBEsol, RPBE) (4 atoms): 94 s on 16 vCPUs (Intel Xeon).", "r²SCAN single point in VASP, with Bader's charges by critic2 (56 atoms): 124 s on 16 vCPUs (AMD EPYC).", "single points in VASP (r²SCAN, HSE06), 2 runs (52 to 56 atoms): 385 to 388 s each on 16 vCPUs (AMD EPYC).", "single points of a free atom or molecule in VASP, in several spin states (r²SCAN, HSE06) (4 atoms): 114 s on 16 vCPUs (AMD EPYC)."]}